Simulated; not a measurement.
{"formula": "Sc3SbTe2", "space_group": "C2/c", "property": "Bader charges", "method": {"name": "r²SCAN+rVV10, with Bader's analysis of the density", "program": "our DFT code", "known_error": "In our tests on over 100 crystals, our DFT code's and VASP's mean charges of an element differed by 0.01 e in the median, and by about 0.3 e at most, in perchlorates, where our DFT code's match a calculation with all the electrons."}, "notes": ["A Bader charge is not an oxidation state: in a salt it's usually smaller, and in an alloy it also counts how the atoms share the space.", "Our own script averages the atoms' charges, and gives any maximum of the density on a bond between two like atoms of a non-metal or metalloid to those atoms.", "Electrons between the atoms, as in an electride, count as an atom's unless the density has a maximum there.", "The values leave out spin–orbit coupling."], "structure": {"cell": {"a": 7.183, "b": 12.443, "c": 7.178, "beta": 109.53}, "sites": [["Sc", "4c", 0.25, 0.25, 0], ["Sc", "8f", 0.2347, 0.0791, 0.4975], ["Sb", "4e", 0, 0.9131, 0.25], ["Te", "4e", 0, 0.2538, 0.25], ["Te", "4e", 0, 0.5823, 0.25]], "relaxed_in": "r²SCAN+rVV10", "starting_structure": "a calculated one from the Alexandria database"}, "values": {"mean_charges_e": {"Sc": 1.54, "Sb": -1.77, "Te": -1.43}, "mean_basin_volumes_Å3": {"Sc": 12.4, "Sb": 38.2, "Te": 37.9}}, "ground_state": {"method": "r²SCAN+rVV10", "program": "our DFT code", "energy_above_hull_meV_per_atom": 41, "magnetic_order": "none"}, "run_times": {"this_property": ["Our DFT code, r²SCAN+rVV10 single point with Bader charges (12 atoms, 288 k-points): 44 s on 16 vCPUs (AMD EPYC)."]}}